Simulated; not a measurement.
{"series": "Ions by the loss of H from BHₙ(AsH3), in the gas", "what_changes": "the number of H ligands, n", "about": "These values are gathered from the members' own records, and the series may have further members that aren't given here. A pair of members is compared in the methods that have both. The methods disagree on it if two put it in opposite orders, each by more than any stated margin, and it's otherwise too close to tell if one is within that margin. Signs are counted likewise. A percentage is null where the mean size is within the margin. Agreement between methods doesn't show that they're right.", "quantities": [{"quantity": "the threshold at 0 K of dissociative attachment, with the electron on what is lost, in eV", "methods_and_checks": ["A threshold is the least energy that an electron has to bring for the parts at rest, with no barrier or resonance calculated, and a negative one means that the step gives out energy. Single points in PySCF, in a triple-zeta basis with diffuse functions (quadruple zeta for CCSD(T)), on ωB97X-D3(BJ) structures, with a shared spin–orbit shift and, unless the value is vertical, zero-point energy. A member may never have been made. Each ion has the lowest form that any start reached. Other isomers weren't searched for, and may lie lower. Thresholds of attachment aren't checked against measurements."], "members": [{"member": "e⁻ + BH(AsH3) → B(AsH3) + H⁻", "note": "The methods disagree on the spin of BH(AsH3): the singlet is lower in ωB97M-V, by up to 0.08 eV. The relaxed BH(AsH3) is taken as the triplet in every method. One start of BH(AsH3) rearranged or fell apart, and ended 3.5 eV lower in the search's def2-SVP. The values are for the intact form.", "ωB97M-V": 2.76, "PBE0-D3(BJ)": 3.13, "r²SCAN-D4": 3.17, "B2GP-PLYP-D3(BJ)": 3.07, "CCSD(T)": 2.77}, {"member": "e⁻ + BH2(AsH3) → BH(AsH3) + H⁻", "note": "The methods disagree on the spin of BH(AsH3): the singlet is lower in ωB97M-V, by up to 0.08 eV. The relaxed BH(AsH3) is taken as the triplet in every method. One start of BH(AsH3) rearranged or fell apart, and ended 3.5 eV lower in the search's def2-SVP. The values are for the intact form.", "ωB97M-V": 3.57, "PBE0-D3(BJ)": 3.55, "r²SCAN-D4": 3.42, "B2GP-PLYP-D3(BJ)": 3.72, "CCSD(T)": 3.53}, {"member": "e⁻ + BH3(AsH3) → BH2(AsH3) + H⁻", "ωB97M-V": 3.34, "PBE0-D3(BJ)": 3.31, "r²SCAN-D4": 3.15, "B2GP-PLYP-D3(BJ)": 3.48, "CCSD(T)": 3.32}], "agreement": {"margin": 0.05, "all methods": {"on_each_member's_sign": {"agree": 3, "disagree": 0}, "on_each_pair's_order": {"agree": 2, "disagree": 0, "too_close_to_tell": 1}}, "PBE0-D3(BJ) against ωB97M-V": {"on_each_member's_sign": {"agree": 3, "disagree": 0}, "on_each_pair's_order": {"agree": 3, "disagree": 0}, "mean_difference": 0.107, "mean_absolute_difference_as_percent_of_the_mean_size": 4.3, "mean_absolute_difference_in_changes_between_members_as_percent_of_their_mean_size": 49.4}, "r²SCAN-D4 against ωB97M-V": {"on_each_member's_sign": {"agree": 3, "disagree": 0}, "on_each_pair's_order": {"agree": 2, "disagree": 0, "too_close_to_tell": 1}, "mean_difference": 0.0233, "mean_absolute_difference_as_percent_of_the_mean_size": 7.8, "mean_absolute_difference_in_changes_between_members_as_percent_of_their_mean_size": 74.1}, "B2GP-PLYP-D3(BJ) against ωB97M-V": {"on_each_member's_sign": {"agree": 3, "disagree": 0}, "on_each_pair's_order": {"agree": 3, "disagree": 0}, "mean_difference": 0.2, "mean_absolute_difference_as_percent_of_the_mean_size": 6.2, "mean_absolute_difference_in_changes_between_members_as_percent_of_their_mean_size": 21.0}, "CCSD(T) against ωB97M-V": {"on_each_member's_sign": {"agree": 3, "disagree": 0}, "on_each_pair's_order": {"agree": 3, "disagree": 0}, "mean_difference": -0.0167, "mean_absolute_difference_as_percent_of_the_mean_size": 0.7, "mean_absolute_difference_in_changes_between_members_as_percent_of_their_mean_size": 6.2}}}, {"quantity": "the threshold at 0 K of dissociative ionisation, in eV", "methods_and_checks": ["A threshold is the least energy that an electron has to bring for the parts at rest, with no barrier or resonance calculated, and a negative one means that the step gives out energy. Single points in PySCF, in a triple-zeta basis with diffuse functions (quadruple zeta for CCSD(T)), on ωB97X-D3(BJ) structures, with a shared spin–orbit shift and, unless the value is vertical, zero-point energy. A member may never have been made. Each ion has the lowest form that any start reached. Other isomers weren't searched for, and may lie lower. The check that follows covers only the members that are marked as within it. On 16 measured thresholds of dissociative ionisation (of halomethanes, three hydrides and three carbonyls), ωB97M-V is off by a mean of 0.25 eV (2.1%), which passes the limit of 3% that was set beforehand, as do its trends."], "members": [{"member": "e⁻ + BH(AsH3) → B(AsH3)⁺ + H + 2 e⁻", "note": "The methods disagree on the spin of BH(AsH3): the singlet is lower in ωB97M-V, by up to 0.08 eV. The relaxed BH(AsH3) is taken as the triplet in every method. One start of BH(AsH3) rearranged or fell apart, and ended 3.5 eV lower in the search's def2-SVP. The values are for the intact form.", "ωB97M-V": 10.15, "PBE0-D3(BJ)": 10.64, "r²SCAN-D4": 10.92, "B2GP-PLYP-D3(BJ)": 10.33, "CCSD(T)": 10.15}, {"member": "e⁻ + BH2(AsH3) → BH(AsH3)⁺ (rearranged) + H + 2 e⁻", "note": "BH(AsH3)⁺ has 1 stretched or broken As–H bond (2.57 Å) and 1 new B–H contact at a bonding distance (1.19 Å). So this value isn't comparable with an intact ion's.", "ωB97M-V": 10.42, "PBE0-D3(BJ)": 10.55, "r²SCAN-D4": 10.66, "B2GP-PLYP-D3(BJ)": 10.45, "CCSD(T)": 10.59}, {"member": "e⁻ + BH3(AsH3) → BH2(AsH3)⁺ + H + 2 e⁻", "ωB97M-V": 10.54, "PBE0-D3(BJ)": 10.55, "r²SCAN-D4": 10.62, "B2GP-PLYP-D3(BJ)": 10.41, "CCSD(T)": 10.52}], "agreement": {"margin": 0.05, "all methods": {"on_each_member's_sign": {"agree": 3, "disagree": 0}, "on_each_pair's_order": {"agree": 0, "disagree": 3}}, "PBE0-D3(BJ) against ωB97M-V": {"on_each_member's_sign": {"agree": 3, "disagree": 0}, "on_each_pair's_order": {"agree": 0, "disagree": 2, "too_close_to_tell": 1}, "mean_difference": 0.21, "mean_absolute_difference_as_percent_of_the_mean_size": 2.0, "mean_absolute_difference_in_changes_between_members_as_percent_of_their_mean_size": 123.1}, "r²SCAN-D4 against ωB97M-V": {"on_each_member's_sign": {"agree": 3, "disagree": 0}, "on_each_pair's_order": {"agree": 0, "disagree": 2, "too_close_to_tell": 1}, "mean_difference": 0.363, "mean_absolute_difference_as_percent_of_the_mean_size": 3.5, "mean_absolute_difference_in_changes_between_members_as_percent_of_their_mean_size": 176.9}, "B2GP-PLYP-D3(BJ) against ωB97M-V": {"on_each_member's_sign": {"agree": 3, "disagree": 0}, "on_each_pair's_order": {"agree": 2, "disagree": 0, "too_close_to_tell": 1}, "mean_difference": 0.0267, "mean_absolute_difference_as_percent_of_the_mean_size": 1.1, "mean_absolute_difference_in_changes_between_members_as_percent_of_their_mean_size": 79.5}, "CCSD(T) against ωB97M-V": {"on_each_member's_sign": {"agree": 3, "disagree": 0}, "on_each_pair's_order": {"agree": 2, "disagree": 1}, "mean_difference": 0.05, "mean_absolute_difference_as_percent_of_the_mean_size": 0.6, "mean_absolute_difference_in_changes_between_members_as_percent_of_their_mean_size": 48.7}}}, {"quantity": "the threshold at 0 K of dissociative attachment, with the electron on what remains, in eV", "methods_and_checks": ["A threshold is the least energy that an electron has to bring for the parts at rest, with no barrier or resonance calculated, and a negative one means that the step gives out energy. Single points in PySCF, in a triple-zeta basis with diffuse functions (quadruple zeta for CCSD(T)), on ωB97X-D3(BJ) structures, with a shared spin–orbit shift and, unless the value is vertical, zero-point energy. A member may never have been made. Each ion has the lowest form that any start reached. Other isomers weren't searched for, and may lie lower. Thresholds of attachment aren't checked against measurements."], "members": [{"member": "e⁻ + BH(AsH3) → B(AsH3)⁻ (rearranged) + H", "note": "B(AsH3)⁻ has 2 stretched or broken As–H bonds (2.71, 2.78 Å) and 2 new B–H contacts at a bonding distance (1.21 Å). So this value isn't comparable with an intact ion's. That form came from a start with a ligand already split, which anions with most other ligands didn't have. The methods disagree on the spin of BH(AsH3): the singlet is lower in ωB97M-V, by up to 0.08 eV. The relaxed BH(AsH3) is taken as the triplet in every method. One start of BH(AsH3) rearranged or fell apart, and ended 3.5 eV lower in the search's def2-SVP. The values are for the intact form.", "ωB97M-V": -2.67, "PBE0-D3(BJ)": -2.38, "r²SCAN-D4": -2.23, "B2GP-PLYP-D3(BJ)": -2.61, "CCSD(T)": -2.6}, {"member": "e⁻ + BH2(AsH3) → BH(AsH3)⁻ (rearranged) + H", "note": "BH(AsH3)⁻ has 1 stretched or broken As–H bond (2.87 Å) and 1 new B–H contact at a bonding distance (1.21 Å). So this value isn't comparable with an intact ion's.", "ωB97M-V": 0.46, "PBE0-D3(BJ)": 0.48, "r²SCAN-D4": 0.49, "B2GP-PLYP-D3(BJ)": 0.5, "CCSD(T)": 0.48}, {"member": "e⁻ + BH3(AsH3) → BH2(AsH3)⁻ (rearranged) + H", "note": "BH2(AsH3)⁻ has 1 stretched or broken As–H bond (2.79 Å) and 1 new B–H contact at a bonding distance (1.22 Å). So this value isn't comparable with an intact ion's.", "ωB97M-V": 0.54, "PBE0-D3(BJ)": 0.54, "r²SCAN-D4": 0.54, "B2GP-PLYP-D3(BJ)": 0.57, "CCSD(T)": 0.55}], "agreement": {"margin": 0.05, "all methods": {"on_each_member's_sign": {"agree": 3, "disagree": 0}, "on_each_pair's_order": {"agree": 2, "disagree": 0, "too_close_to_tell": 1}}, "PBE0-D3(BJ) against ωB97M-V": {"on_each_member's_sign": {"agree": 3, "disagree": 0}, "on_each_pair's_order": {"agree": 3, "disagree": 0}, "mean_difference": 0.103, "mean_absolute_difference_as_percent_of_the_mean_size": 8.4, "mean_absolute_difference_in_changes_between_members_as_percent_of_their_mean_size": 9.0}, "r²SCAN-D4 against ωB97M-V": {"on_each_member's_sign": {"agree": 3, "disagree": 0}, "on_each_pair's_order": {"agree": 2, "disagree": 0, "too_close_to_tell": 1}, "mean_difference": 0.157, "mean_absolute_difference_as_percent_of_the_mean_size": 12.8, "mean_absolute_difference_in_changes_between_members_as_percent_of_their_mean_size": 13.7}, "B2GP-PLYP-D3(BJ) against ωB97M-V": {"on_each_member's_sign": {"agree": 3, "disagree": 0}, "on_each_pair's_order": {"agree": 3, "disagree": 0}, "mean_difference": 0.0433, "mean_absolute_difference_as_percent_of_the_mean_size": 3.5, "mean_absolute_difference_in_changes_between_members_as_percent_of_their_mean_size": 0.9}, "CCSD(T) against ωB97M-V": {"on_each_member's_sign": {"agree": 3, "disagree": 0}, "on_each_pair's_order": {"agree": 3, "disagree": 0}, "mean_difference": 0.0333, "mean_absolute_difference_as_percent_of_the_mean_size": 2.7, "mean_absolute_difference_in_changes_between_members_as_percent_of_their_mean_size": 1.9}}}]}